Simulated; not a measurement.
{"formula": "K2ReCl5F", "space_group": "I4mm", "property": "relaxed structure and formation energy", "method": {"name": "r²SCAN+rVV10", "program": "dft"}, "notes": ["A learned potential took the relaxation's first steps, and DFT finished it. No distortion of lower symmetry was looked for, except any that an order of spins or orbitals brings, so the crystal may be unstable against one.", "The values with spin–orbit coupling rest on a further run, with no atom moved and the spins started along c. All the others leave it out.", "The hull is built from a list of measured and predicted phases of these elements, in the same method. Most of those were relaxed by a learned potential and then loosely by DFT, which in a few left the potential's cell as it was.", "In our tests the cohesive energies of 22 transition metals missed by 0.4 eV per atom on average, and a compound carries its elements' errors in proportion.", "A label such as Cl1 counts that element's sites, in the structure's order.", "The formation energy is relative to bcc K, hcp Re, Cl₂ molecules and F₂ molecules.", "Our list of phases has no other structure of this formula, so none was compared.", "Its gap is called direct or indirect in the zone of the magnetic cell, which is twice as large as the crystal's primitive cell and folds its bands.", "Without a U, the gap in r²SCAN+rVV10 of a compound with moments on an open d shell can be several times too narrow.", "The magnetic orders were compared without spin–orbit coupling, which is strong on Re, and can change which is lowest.", "r²SCAN+rVV10 can choose the wrong magnetic order, or give one to a crystal that really has none."], "structure": {"cell": {"a": 6.869, "c": 9.364}, "sites": [["K", "4b", 0, 0.5, 0], ["Re", "2a", 0, 0, 0.2496], ["Cl", "2a", 0, 0, -0.0002], ["Cl", "8c", 0.2429, 0.2429, 0.251], ["F", "2a", 0, 0, 0.4581]], "relaxed_in": "r²SCAN+rVV10", "before_relaxation": {"source": "a calculated one from the Alexandria database", "space_group": "I4mm", "cell": {"a": 7.091, "c": 9.718}, "sites": [["K", "4b", 0, 0.5, 0], ["Re", "2a", 0, 0, 0.2486], ["Cl", "2a", 0, 0, 0.0059], ["Cl", "8c", 0.2371, 0.2371, 0.2513], ["F", "2a", 0, 0, 0.4525]]}}, "values": {"formation_energy_eV_per_atom": -1.803, "energy_above_hull_meV_per_atom": 25, "cohesive_energy_eV_per_atom": 3.72, "band_gap_eV": 1.73, "gap_is_direct": false, "least_direct_gap_eV": 1.77, "density_g_per_cm3": 3.46, "volume_Å3_per_atom": 24.55, "magnetic_order": "antiferromagnetic", "kind_of_order_is_decided_in_this_method": true, "net_moment_μB_per_formula_unit": 0.0, "formation_energy_with_spin_orbit_eV_per_atom": -1.796, "band_gap_with_spin_orbit_eV": 1.65, "dimensions_of_bonding": 3, "is_polar": true, "nearest_neighbours_Å": {"Re–F": 1.95, "Re–Cl": 2.34, "K–Cl": 3.37}, "neighbours": {"K": "10 Cl (4 at 3.37, 4 at 3.38 and 2 at 3.43 Å) and 2 F at 3.46 Å [KCl₁₀F₂ cuboctahedron]", "Re": "1 F at 1.95 Å and 5 Cl (1 at 2.34 and 4 at 2.36 Å) [ReFCl₅ octahedron]", "Cl1": "1 Re at 2.34 Å and 4 K at 3.43 Å", "Cl2": "1 Re at 2.36 Å and 4 K (2 at 3.37 and 2 at 3.38 Å)", "F": "1 Re at 1.95 Å and 4 K at 3.46 Å"}, "lowest_mixture_of_other_formulas": [{"formula": "K2ReCl6", "space_group": "Fm-3m", "share_of_atoms": 0.833, "formation_energy_eV_per_atom": -1.634, "structure_is_from": "the Materials Project"}, {"formula": "K2ReF6", "space_group": "P-3m1", "share_of_atoms": 0.167, "formation_energy_eV_per_atom": -2.801, "structure_is_from": "the Materials Project"}], "energy_above_that_mixture_meV_per_atom": 25}, "notes_on_the_results": {"on_the_method": {"known_error": "On compounds with a large volume per atom in our tests, it missed measured formation enthalpies by 0.06 eV per atom and volumes by 1.7% on average. Its competing phases and elements may have used any of our builds. Put on one zero, their energies agreed within 0.13 meV per atom in nine of ten, but about one magnetic run in fifty ended in another state."}}, "run_times": {"relaxation_and_ground_state": ["The learned potential PET-MAD, first guess at the structure, which DFT may not use (9 atoms): 9 s on 4 vCPUs (AMD EPYC).", "r²SCAN+rVV10 single point, 8 runs: from 7 s (9 atoms, 75 k-points, light settings) to 36 s (9 atoms, 192 k-points, spin-polarised) on 4 vCPUs (Intel Xeon), summing to 2.6 min.", "r²SCAN+rVV10 single point, 2 runs (18 atoms, spin-polarised): 11 s (32 k-points, light settings) and 12 s (96 k-points) on 16 vCPUs.", "r²SCAN+rVV10 relaxation (9 atoms, 75 k-points, spin-polarised, 6 steps): 6 s on 16 vCPUs (AMD EPYC).", "r²SCAN+rVV10 single point with band energies, 3 runs (18 atoms, spin-polarised): from 16 s (96 k-points, bands at 43 k-points) to 29 s (96 k-points, bands at 20 k-points) on 16 vCPUs, summing to 64 s.", "r²SCAN+rVV10+SOC single point with band energies (18 atoms, 16 k-points, bands at 12 k-points): 11 s on 16 vCPUs (AMD EPYC).", "Together these used 39 vCPU-minutes."]}}